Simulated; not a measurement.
{"formula": "Cd3SeF4", "space_group": "Cc", "property": "spin–orbit splittings at the band edges", "method": {"name": "r²SCAN with spin–orbit coupling", "program": "dft", "known_error": "In our tests on 11 semiconductors with no atom heavier than tellurium, r²SCAN's split-off energies were typically 5% under the measured ones (in Carrier and Wei, arXiv:cond-mat/0403409), while its gaps are usually too narrow, and its spin splittings have had only one test against measurement (Sakano et al., arXiv:1205.3005)."}, "notes": ["The bands, and so the gap, were made self-consistent with spin–orbit coupling, with no atom moved.", "Coordinates of k are in the reciprocal axes of the conventional cell.", "The remaining notes are on the crystal's structure and ground state.", "The gap of a halide in r²SCAN is typically 25 to 35% too narrow, by our tests."], "values": {"r²SCAN_gap_without_the_coupling_eV": 2.12, "r²SCAN_gap_with_the_coupling_eV": 2.09, "valence_top_at": "near k = (1.05, 0.06, −0.17)", "conduction_bottom_at": "Γ", "valence_spin_splitting_meV": 24, "valence_spin_splitting_coefficient_α_eV_Å": 0.21, "conduction_spin_splitting_meV": 0, "conduction_spin_splitting_coefficient_α_eV_Å": "under 0.05"}, "structure": {"cell": {"a": 13.137, "b": 5.58, "c": 8.118, "beta": 107.92}, "sites": [["Cd", "4a", 0, 0.0031, 0], ["Cd", "4a", 0.122, 0.4903, 0.255], ["Cd", "4a", 0.2936, 0.0428, 0.0971], ["Se", "4a", 0.3118, 0.2873, 0.3791], ["F", "4a", 0.0178, 0.1795, 0.2646], ["F", "4a", 0.1265, 0.285, 0.992], ["F", "4a", 0.1587, 0.1735, 0.6396], ["F", "4a", 0.4634, 0.1578, 0.1108]], "relaxed_in": "r²SCAN", "starting_structure": "a calculated one from the Alexandria database"}, "ground_state": {"method": "r²SCAN", "program": "dft", "energy_above_hull_meV_per_atom": 56, "magnetic_order": "none"}, "notes_on_the_results": {"notes": ["Without the coupling, neither edge is a threefold level that lies clear of the other bands, so no split-off energy is given.", "Spins at the valence edge: the band's two branches lie 24 meV apart. The edge lies 0.149 Å⁻¹ from the zone-boundary point k = (1, 0, 0), where time reversal makes them meet, and 8.9 meV higher than the band there. Near that point they part by 2αk, with a linear coefficient α of 0.21 eV Å along [0 1 0] and next to nothing across it. The edge's offset is partly in a direction with less splitting, and parts the levels only as 0.075 Å⁻¹ would at the largest α. The spins keep mostly to one axis, roughly along [1 0 1]. Their component along it makes up 99% of their squared length, with each direction of k weighted by its splitting squared. Rashba's pattern makes up 52% of the spins' squared length, with the same weights.", "Spins at the conduction edge: the band's two branches lie within 1 meV of each other. Near Γ they have no splitting that is linear in k, or one with a coefficient under 0.05 eV Å. The fit gives about 0.032, which is too small to be resolved here."]}, "run_times": {"this_property": ["r²SCAN+SOC single point with band energies (16 atoms, 36 k-points, with a search for the band edges over many further k-points): 90 s on 16 vCPUs (Intel Xeon)."]}}